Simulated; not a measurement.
{"formula": "Cu3SbSe3", "space_group": "Pnma", "property": "each d shell's own U and V, and the gap and moments with them", "method": {"name": "linear response for U and V in r²SCAN, starting from the crystal as relaxed in r²SCAN", "program": "dft", "settings": {"element": "Cu"}, "run_in": "r²SCAN+U+V", "as_run": ["Linear response in the DFT code, in r²SCAN, gives this crystal no U. Cu has a full d shell, with every orbital at least 97% filled, and a full shell barely responds to a shift of its levels, so that a U from it would mean nothing."], "in_general": "U, the repulsion within a d shell, and V, that with the ligands' p shells, come from their occupations' response to shifted levels, self-consistently in r²SCAN, on the ground state's structure and magnetic order. A U belongs to its functional and orbitals, here the 2+ ions'. Gaps missed measured ones by 0.4 eV on average in chlorides, bromides and chalcogenides, and 1 in oxides. MnF₂'s is over 3 eV too narrow. The DFT code calculates the states, their responses and each U and V. Our own scripts take means, gaps and orbitals' shares from its outputs, and the middle of any V that it gives only as a range."}, "values": {"mean_U_by_linear_response_in_r²SCAN_in_eV": null, "mean_V_to_the_ligands_by_linear_response_in_r²SCAN_in_eV": null, "band_gap_by_r²SCAN+U+V_in_eV": null, "band_gap_by_r²SCAN+U_with_its_own_U_and_no_V_in_eV": null, "largest_moment_of_an_atom_by_r²SCAN+U+V_in_μB": null}, "structure": {"cell": {"a": 8.017, "b": 10.604, "c": 6.829}, "sites": [["Cu", "4c", 0.209, 0.25, 0.0532], ["Cu", "8d", 0.1034, 0.0508, 0.2269], ["Sb", "4c", 0.2472, 0.25, 0.6165], ["Se", "4c", 0.0089, 0.25, 0.3555], ["Se", "8d", 0.1576, 0.0598, 0.8449]], "relaxed_in": "r²SCAN", "starting_structure": "a measured one from the Crystallography Open Database"}, "notes_on_the_results": {"notes": ["Linear response in the DFT code, in r²SCAN, gives this crystal no U. Cu has a full d shell, with every orbital at least 97% filled, and a full shell barely responds to a shift of its levels, so that a U from it would mean nothing."]}, "run_times": {"this_calculation": ["r²SCAN+U+V ground state (28 atoms, 2×2×2 k-mesh): 36 s on 60 vCPUs (AMD EPYC)."]}}